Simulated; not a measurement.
{"formula": "CaAg2AlS4", "space_group": "I-42m", "property": "orbital make-up of the electronic states", "method": {"name": "r²SCAN, with Löwdin's projections of the states", "program": "our DFT code", "known_error": "In our tests on 61 crystals, our DFT code and VASP agreed within 0.05 eV on a centre and 1 point on a share nine times in ten, but another choice of orbitals often changes a share by 10 to 60% of itself, and typically moves a centre by 0.1 eV, or by 0.3 for an early metal's d and 0.7 for a metal's p."}, "notes": ["Our DFT code projects the states on free atoms' orbitals, made orthogonal by Löwdin's method, and our own script averages over energy, so counts and shares are approximate.", "A shell's centre is the mean energy of the middle 80% of its filled states, over all its element's atoms, and its marks are the means around their 10% and 90% points. Its count includes its share of the bonds, so a formally empty shell has one too.", "Energies are from the Fermi level, and states are counted down to −12 eV, or −17 for Al 3p and S 3p. A shell may have gaps between its marks, so its centre is a mean and needn't be a level. Weight in a distant band can pull a mark far out, and the centre too.", "Densities of states are of both spins, and are converged to about 5%, except beside narrow peaks and in dips. Those at the Fermi level are averaged over about 0.1 eV, so beside a steep edge they take in its tail.", "The rest of the states lies in shells that aren't named, such as most elements' outer s, or in no orbital, as between the atoms. Most metals' empty p shells aren't projected on, so their neighbours' counts and shares take in part of that weight.", "The empty d shell of Ca is projected on for the shares, and not for the counts.", "The d shell of Ca is wide enough to take in part of the neighbours' states, so its weight at the Fermi level can be too high."], "structure": {"cell": {"a": 6.838, "c": 7.127}, "sites": [["Ag", "4d", 0, 0.5, 0.25], ["Ca", "2a", 0, 0, 0], ["Al", "2b", 0, 0, 0.5], ["S", "8i", 0.1896, 0.1896, 0.3146]], "relaxed_in": "r²SCAN", "starting_structure": "a calculated one from the Alexandria database"}, "values": {"filled_shells": {"Ag 4d": {"electrons_per_atom": 9.7, "centre_eV": -4.05, "lower_mark_eV": -5.3, "upper_mark_eV": -2.2}, "Al 3p": {"electrons_per_atom": 1.7, "centre_eV": null, "lower_mark_eV": null, "upper_mark_eV": -2.2}, "S 3p": {"electrons_per_atom": 4.9, "centre_eV": -3.02, "lower_mark_eV": -5.5, "upper_mark_eV": -1.1}}, "states_at_the_fermi_level_per_eV_per_atom": 0.39, "mean_states_per_eV_per_atom_in_ranges_from_the_fermi_level": {"−1.5 to 0 eV": 0.41, "−0.3 to 0 eV": 0.31, "0 to 0.3 eV": 0.25, "0 to 1.5 eV": 0.083}, "shares_at_the_fermi_level_percent": {"S 3p": 65, "Ag 4d": 26, "Al 3p": 1, "Ca 3d": 1, "the rest": 7}, "states_at_the_fermi_level_per_eV_per_atom_of_its_element": {"Ag 4d": 0.4, "Ca 3d": 0.038, "Al 3p": 0.042, "S 3p": 0.51}}, "ground_state": {"method": "r²SCAN", "program": "our DFT code", "energy_above_hull_meV_per_atom": 70, "magnetic_order": "none"}, "notes_on_the_results": {"notes": ["Part of Al 3p lies far down, among the s bands, which pull its lower mark down to −13.0 eV, and can pull its centre too, which comes out at −7.36 eV, so neither is given as a value.", "Within 1.5 eV of the Fermi level the density of states, per eV and atom and averaged over about 0.1 eV, is highest (0.94) at −1.35 eV. Within 1.5 eV of the Fermi level it is lowest (0.000) at the upper end of that range."]}, "run_times": {"this_property": ["Our DFT code, r²SCAN single point with density of states, 2 runs (8 atoms, 8×8×8 k-mesh, 14×14×14 k-mesh for the density of states): 18 to 21 s each on 16 vCPUs (AMD EPYC).", "Of these, the runs added for the analysis of the shells (methods run: r²SCAN) used 5.6 vCPU-minutes.", "Of these, the runs added for the analysis of the Fermi level (methods run: r²SCAN) used 4.8 vCPU-minutes.", "A calculation may also rest on runs that weren't added for it."]}}